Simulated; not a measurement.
{"formula": "Y6GeSi2Se3", "space_group": "C2/m", "property": "plasma frequency and Fermi velocity", "method": {"name": "r²SCAN", "program": "The DFT code and BoltzTraP2 26.3.1", "known_error": "In our tests on 28 metals, its plasma frequencies missed the measured ones by 13% in the median and were mostly too high, most of all in the magnets Fe and FeSn, at 1.7 and 2.6 times the measured."}, "notes": ["BoltzTraP2 interpolated the bands from 3979 irreducible k-points. The sums over the Fermi surface are at 300 K, without spin–orbit coupling. The plasma frequency is Drude's, unscreened. All electrons are taken to have one mean free path λ, which isn't calculated. Correlations that make electrons heavier are left out."], "structure": {"cell": {"a": 18.075, "b": 4.115, "c": 8.303, "beta": 103.94}, "sites": [["Y", "4i", 0.1637, 0, 0.0922], ["Y", "4i", 0.1702, 0, 0.5751], ["Y", "4i", 0.4964, 0, 0.7575], ["Ge", "2a", 0, 0, 0], ["Si", "4i", 0.3333, 0, 0.6665], ["Se", "2c", 0, 0, 0.5], ["Se", "4i", 0.3334, 0, 0.1666]], "relaxed_in": "r²SCAN", "starting_structure": "a calculated one from the Alexandria database"}, "values": {"plasma_frequency_eV": 2.03, "rms_fermi_velocity_1e5_m_per_s": 5.36, "resistivity_times_mean_free_path_1e-16_ohm_m2": 66.6, "lowest_plasma_frequency_eV": 1.8, "highest_plasma_frequency_eV": 2.17, "resistivity_times_mean_free_path_along_best_axis_1e-16_ohm_m2": 58.7, "resistivity_times_mean_free_path_along_worst_axis_1e-16_ohm_m2": 81.9}, "ground_state": {"method": "r²SCAN", "program": "dft", "energy_above_hull_meV_per_atom": 24, "magnetic_order": "none"}, "notes_on_the_results": {"notes": ["The plasma frequency is 2.17 eV at 17° from [101], 2.10 along b and 1.80 at 24° from [10−1], with a root mean square of 2.03. On their own k-mesh, these sums have 0.14 states per eV and atom at the Fermi level.", "The resistivity times λ is 58.7 × 10⁻¹⁶ Ω m² at 16° from [101], 63.2 along b and 81.9 at 26° from [10−1], with a harmonic mean of 66.6."]}, "run_times": {"this_property": ["r²SCAN single point with band energies, 11 runs (12 atoms, 160 k-points): from 14 s (bands at 85 k-points) to 3.1 min (bands at 1,326 k-points) on 16 vCPUs, summing to 8.0 min.", "BoltzTraP2, band interpolation and Boltzmann transport, 4 runs (12 atoms, 7 bands): from 3 s (85 irreducible k-points) to 11 s (1,453 irreducible k-points) on 4 vCPUs (Intel Xeon), summing to 21 s.", "BoltzTraP2, band interpolation and Boltzmann transport (12 atoms, 7 bands, 3,979 irreducible k-points): 38 s on 32 vCPUs (AMD EPYC).", "Together these used 2.5 vCPU-hours."]}}